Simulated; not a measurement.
{"formula": "Mg17GaAl11", "space_group": "Cm", "property": "surface energy and work function", "of": {"face": "(0 0 1)", "terminations": ["half a plane of Mg, with 2 Mg at 1.52 Å, 2 Al at 1.75 Å, Mg at 1.94 Å, 2 Mg at 2.11 Å, Mg at 2.33 Å and 3 Al at 3.10 Å beneath it as cut", "half a plane of Mg, with 2 Al at 0.23 Å, Mg at 0.38 Å, 2 Mg at 0.60 Å, Mg at 0.82 Å and GaAl2 at 1.57 Å beneath it as cut"]}, "method": {"name": "r²SCAN on a slab", "program": "dft", "known_error": "In our r²SCAN tests, work functions were 0.2 eV too low on average and up to 0.7 (37 faces of 16 crystals), and five elements' mean surface energies within 21% of measurement; compounds' are untested."}, "notes": ["The surface stress is rough: in our test on one face of a metal, it went from 0.8 to 1.9 N/m with the mesh and the thickness.", "The cut leaves half of one plane on each side, and a face that ends in a whole plane can have very different values.", "The cut breaks 20.7 Mg–Al (2.87 to 3.17 Å), 20.7 Mg–Mg (3.03 to 3.54 Å) and 1.3 Mg–Ga (2.93 Å) bonds per nm², for the two new faces together.", "The slab's two sides differ, so its energy and stress are their means, and any pair of numbers is in the order of the terminations.", "The slab is bare and stoichiometric. A learned potential (PET-OMat) chose its cut and starting positions, from which r²SCAN relaxed it, with its middle held. A reconstruction may have been missed, and no other thickness was tried."], "values": {"mean_surface_energy_J_per_m2": 0.8, "work_function_eV": [3.62, 3.81], "mean_tensile_surface_stress_averaged_over_directions_N_per_m": 1.2, "outer_atoms_move_out_from_slab_middle_A": [{"Mg": -0.22}, {"Mg": -0.09}]}, "structure": {"cell": {"a": 10.451, "b": 14.769, "c": 9.056, "beta": 125.29}, "sites": [["Mg", "2a", 0, 0, 0], ["Mg", "2a", 0.0004, 0, 0.3446], ["Mg", "2a", 0.3174, 0, 0.0594], ["Mg", "2a", 0.3433, 0, 0.6863], ["Mg", "2a", 0.6037, 0, 0.6332], ["Mg", "4b", 0.0153, 0.3015, 0.6621], ["Mg", "4b", 0.0412, 0.3563, 0.3464], ["Mg", "4b", 0.1993, 0.1989, 0.0291], ["Mg", "4b", 0.3276, 0.327, 0.3456], ["Mg", "4b", 0.3423, 0.3421, 0.7424], ["Mg", "4b", 0.4453, 0.1572, 0.9481], ["Ga", "2a", 0.6307, 0, 0.1636], ["Al", "2a", 0.8127, 0, 0.5235], ["Al", "4b", 0.0927, 0.0927, 0.7114], ["Al", "4b", 0.1841, 0.1833, 0.531], ["Al", "4b", 0.2262, 0.4075, 0.9795], ["Al", "4b", 0.2764, 0.0907, 0.3443], ["Al", "4b", 0.4979, 0.3164, 0.1597]], "relaxed_in": "r²SCAN", "starting_structure": "a calculated one from the Materials Project", "slab": {"atoms": 58, "thickness_A": 14.8, "surface_cell": {"a": 9.05, "b": 9.05, "gamma": 109.4}}}, "ground_state": {"method": "r²SCAN", "program": "dft", "energy_above_hull_meV_per_atom": 5, "magnetic_order": "none"}, "notes_on_the_results": {"notes": ["Another cut of this face gives 0.71 J/m², as the mean of its two sides."]}, "run_times": {"this_property": ["The learned potential PET-OMat, first guess at the structure, which DFT may not use (29 atoms): 9 s on 4 vCPUs (Intel Xeon).", "The learned potential PET-OMat, screening and relaxations of candidate slabs, 3 runs (at most 112 atoms): from 52 s (1 face) to 3.0 min (12 faces) on 16 vCPUs, summing to 4.9 min.", "r²SCAN relaxation in a fixed cell, 6 runs (58 atoms, 16 k-points, cell with vacuum, 4 steps): 69 s to 2.4 min each on 16 vCPUs (Intel Xeon), summing to 11 min.", "r²SCAN single point, 9 runs: from 80 s (29 atoms, 324 k-points) to 2.8 min (58 atoms, 36 k-points, cell with vacuum) on 16 vCPUs (Intel Xeon), summing to 20 min.", "Together these used 9.5 vCPU-hours.", "These runs were for 6 cuts of its faces together."]}}